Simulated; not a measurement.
{"formula": "Ba4Ta3VO12", "space_group": "Im-3m", "property": "optical response and colour of a metal", "method": {"name": "r²SCAN+U (U = 1 eV on V)", "program": "dft", "known_error": "In our tests on 21 metals, its reflectance near 633 nm missed the measured one by 4 percentage points in the median, but by 19 to 28 in copper, TiN and AuAl₂, and in an earlier test by 38 in VN."}, "notes": ["The spectrum is that of independent particles, without local fields or spin–orbit coupling. The free electrons' damping isn't calculated, but taken as 0.1 eV. The transitions between bands are smeared by 0.1 eV, and their lifetimes, which would smooth peaks and dips, are left out.", "A reflectance is a flat surface's at normal incidence, and the colour is that of its mirror reflection in daylight. They and ε are means over polarisations. The film is free-standing and has that mean ε, and the sunlight is AM1.5G. The sphere is far smaller than the wavelength, and a value for a range is a mean over photon energy. The dip is the lowest clear local minimum from 390 to 750 nm, and its place is only rough.", "These are the figures of the magnetic order that is given, and can change much with that order. The plasma energy and colour can be far off if the moments are false.", "The lowest plasmon is taken as the first energy at which ε₁ rises through zero with an ε₂ under 2, or under 5 if that zero is sharp. The strongest peak of energy loss can lie far higher.", "The remaining notes are on the crystal's structure and ground state.", "r²SCAN+U can choose the wrong magnetic order, or give one to a crystal that really has none."], "caution": "The crystal's structure or ground state is in some doubt; see the notes after the results.", "structure": {"cell": {"a": 8.18}, "sites": [["Ba", "8c", 0.25, 0.25, 0.25], ["Ta", "6b", 0, 0.5, 0.5], ["V", "2a", 0, 0, 0], ["O", "12d", 0.25, 0, 0.5], ["O", "12e", 0.2597, 0, 0]], "relaxed_in": "r²SCAN+U (U = 1 eV on V)", "starting_structure": "a calculated one from the Alexandria database"}, "values": {"unscreened_plasma_energy_of_free_electrons_eV": 2.11, "lowest_plasmon_eV": 0.83, "interband_onset_eV": null, "width_of_clear_window_above_plasmon_eV": 0.57, "reflectance_percent": {"450 nm": 7, "550 nm": 6, "633 nm": 57, "650 nm": 60}, "permittivity_at_633_nm": {"ε1": -2.2, "ε2": 1.6}, "dip_in_reflectance": {"wavelength_nm": 590, "reflectance_percent": 4}, "interband_ε2": {"0.5 eV": 0.56, "0.75 eV": 0.02, "1 eV": 0.01, "1.25 eV": 0.23, "1.5 eV": 3.9, "2 eV": 0.96, "3 eV": 0.47, "5 eV": 2.4}, "plasmonic_quality_−ε1/ε2_at_633_nm": 1.4, "colour_CIELAB": {"L*": 40, "a*": 41, "b*": 12, "C*": 43}, "sunlight_absorbed_by_an_opaque_piece_percent": 73, "daylight_through_a_10_nm_film_percent": 87, "absorption_of_a_small_sphere_in_water_um2_per_um3": {"400 to 700 nm": 14, "700 to 1350 nm": 3.0}, "mean_interband_ε2_from_800_to_2500_nm": 0.61}, "ground_state": {"method": "r²SCAN+U", "program": "dft", "energy_above_hull_meV_per_atom": 29, "magnetic_order": "ferromagnetic"}, "notes_on_the_results": {"notes": ["With the transitions between bands, the lowest plasmon lies at 0.83 eV, where the mean ε₁ rises through zero and ε₂, with the free electrons' part, is 0.77.", "Up to 8 eV, the mean ε₂ of the transitions between bands has local peaks of 17 at 1.7 eV and 5.8 at 6.1 eV. It is already over 1 at 0.3 eV, the lowest energy that is looked at, so no onset is given. But it falls under 1 higher up. Counting only energies below 5 eV, it stays there longest from 2.69 eV, and that stretch ends at 4.71 eV. It stays under 1 from the plasmon up to 1.40 eV, which is a clear window of 0.57 eV.", "Between 0.5 and 5 eV, a small sphere of it in water absorbs with its most prominent peak at 1.94 eV, where its cross-section for each volume is 88 μm² per μm³ and ε is −2.7 + 2.0i. The sphere's plasmon needs ε₁ near −3.5 and a small ε₂.", "The remaining notes are on the crystal's structure and ground state.", "The V ions lie on a symmetry axis and, by a rough count from the net moment, may have their d level partly filled. Uniform strains that split it led to no clearly lower state, but no run started from a Jahn–Teller distortion that alternates from ion to ion. So r²SCAN+U could have missed a gap that needs such a distortion, or an order of the orbitals or charges.", "The ground state's Fermi level lies about 0.6 eV above a gap of about 0.4 eV, with 1 electron between them for every 20 atoms.", "The crystal comes out as a metal with its U, which suits insulators: a U favours moments, and an order of charges or orbitals that would open a gap can be missed."]}, "run_times": {"this_property": ["r²SCAN+U single point with independent-particle optics (20 atoms, 8×8×8 k-mesh, 208 bands, k·p interpolation between the k-points, spin-polarised): 60 s on 16 vCPUs (AMD EPYC)."]}}